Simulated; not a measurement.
{"formula": "Sm2OSeF2", "space_group": "P6_3/m", "property": "phonon spectrum", "method": {"name": "harmonic phonons by finite displacements in r²SCAN", "program": "Our DFT code for the forces and phonopy 4.13 for the interpolation, with our own scripts for the force constants and sums", "known_error": "In our tests of r²SCAN on insulators without moments, the highest optical frequency at Γ, without any longitudinal shift, was typically 1.3% from the measured one (91 crystals) and the entropy at 298 K 1.2% (62), with nine in ten within about 6 and 4%, but one soft polar mode was 30% too low."}, "notes": ["The force constants are from frozen waves at 6 distinct wavevectors, on a superlattice that is at least 15 Å across.", "The LO–TO splitting is from Born charges and ε∞ found by perturbation theory in our DFT code with r²SCAN.", "The sums over the modes are given whether or not the crystal survives to each temperature, and leave out anharmonicity and thermal expansion.", "The sums also lack the part of the 4f electrons that are held in the core.", "An instability between the calculated wavevectors could be missed, as could a weak one to a uniform strain.", "The Debye temperature is that of a Debye spectrum with the same mean frequency, and can lie far from the usual one, which rests on the sound waves.", "The dispersion's lines are in the reciprocal axes of the conventional cell, and run from Γ up to the wave that doubles the primitive cell. A point with * is interpolated, which is least sure for the lowest branches, and can make a real mode imaginary. At ζ = 0 the longitudinal modes have their shift for that direction. Only the lowest and the highest modes are listed, and … stands for the rest.", "Our tests of these vibrations against measurement had no crystal with a partly filled 4f shell in the core.", "The remaining notes are on the crystal's structure and ground state.", "Sm is calculated as trivalent, with its 4f electrons held in the core, so their moment and levels are left out. Its PAW file is pslibrary's, regenerated with an added f projector that was set by agreement with VASP.", "Sm's empty 4f level may really lie below the conduction band, and narrow the gap.", "The gap in r²SCAN is usually too narrow, unless a real 4f level lies inside it."], "structure": {"cell": {"a": 13.617, "c": 3.822}, "sites": [["Sm", "6h", 0.0553, 0.2888, 0.25], ["Sm", "6h", 0.1183, 0.6035, 0.25], ["O", "6h", 0.4269, 0.0147, 0.25], ["Se", "6h", 0.4865, 0.2812, 0.25], ["F", "6h", 0.0669, 0.7522, 0.25], ["F", "6h", 0.2088, 0.1072, 0.25]], "relaxed_in": "r²SCAN", "starting_structure": "a calculated one from the Materials Project"}, "values": {"has_imaginary_modes": false, "highest_frequency_cm-1": 532, "optical_frequencies_at_gamma_cm-1": [57, 63, 63, 72, 72, 72, 72, 74, 74, 75, 88, 90, 99, 106, 106, 107, 107, 108, 108, 110, 110, 119, 119, 119, 122, 122, 126, 128, 128, 130, 130, 132, 136, 136, 136, 146, 146, 155, 155, 157, 157, 164, 166, 166, 166, 179, 179, 182, 186, 193, 193, 200, 217, 217, 234, 236, 236, 239, 239, 242, 243, 243, 247, 247, 257, 257, 267, 267, 296, 298, 308, 308, 319, 326, 327, 327, 331, 331, 334, 334, 338, 340, 354, 354, 371, 371, 380, 395, 395, 397, 402, 410, 410, 429, 429, 431, 436, 436, 436, 477, 477, 484, 484, 490, 532], "frequencies_at_zone_boundary_cm-1": {"M": [31, 36, 38, 39, 52, 55, 56, 66, 76, 76, 78, 87, 89, 93, 94, 95, 96, 97, 102, 104, 105, 107, 108, 109, 110, 114, 123, 124, 125, 128, 128, 130, 134, 135, 135, 135, 137, 138, 147, 148, 157, 158, 159, 162, 162, 170, 170, 171, 173, 177, 184, 188, 191, 191, 203, 214, 218, 234, 235, 236, 239, 240, 241, 243, 246, 247, 255, 256, 263, 267, 288, 297, 300, 307, 319, 325, 326, 327, 329, 330, 331, 335, 336, 336, 340, 354, 356, 371, 373, 378, 395, 395, 396, 403, 404, 410, 429, 430, 431, 436, 454, 459, 474, 484, 485, 486, 525, 530], "L": [94, 94, 96, 96, 99, 99, 104, 104, 105, 105, 108, 108, 112, 112, 113, 113, 114, 114, 117, 117, 117, 117, 123, 123, 124, 124, 130, 130, 140, 140, 151, 151, 152, 152, 153, 153, 155, 155, 156, 156, 160, 160, 174, 174, 176, 176, 177, 177, 190, 190, 192, 192, 201, 201, 206, 206, 214, 214, 216, 216, 226, 226, 229, 229, 233, 233, 246, 246, 247, 247, 252, 252, 304, 304, 306, 306, 307, 307, 320, 320, 325, 325, 331, 331, 349, 349, 357, 357, 361, 361, 390, 390, 391, 391, 395, 395, 422, 422, 431, 431, 434, 434, 491, 491, 496, 496, 497, 497], "A": [95, 95, 95, 95, 100, 100, 104, 104, 104, 104, 107, 107, 113, 113, 113, 113, 116, 116, 116, 116, 117, 117, 125, 125, 125, 125, 127, 127, 140, 140, 152, 152, 152, 152, 152, 152, 157, 157, 157, 157, 159, 159, 176, 176, 176, 176, 177, 177, 191, 191, 191, 191, 201, 201, 207, 207, 213, 213, 213, 213, 230, 230, 231, 231, 231, 231, 246, 246, 246, 246, 252, 252, 306, 306, 306, 306, 306, 306, 319, 319, 319, 319, 337, 337, 353, 353, 358, 358, 358, 358, 391, 391, 391, 391, 395, 395, 426, 426, 431, 431, 431, 431, 490, 490, 497, 497, 497, 497]}, "dispersion_cm-1": {"(ζ, 0, 0)": {"ζ = 0": [0, 0, 0, 57, 63, 63, 72, 72, 72, 72, 74, 74, 75, 88, 90, 99, 106, 106, 107, 107, 108, 108, "…", 477, 484, 484, 490, 521, 532], "ζ = 1/4*": [18, 19, 32, 47, 54, 58, 60, 73, 74, 75, 79, 82, 87, 88, 91, "…", 484, 484, 488, 523, 531], "ζ = 1/2": [31, 36, 38, 39, 52, 55, 56, 66, 76, 76, 78, 87, 89, 93, 94, 95, "…", 484, 485, 486, 525, 530]}, "(ζ, ζ, 0)": {"ζ = 0": [0, 0, 0, 57, 63, 63, 72, 72, 72, 72, 74, 74, 75, 88, 90, 99, 106, 106, 107, 107, 108, 108, "…", 477, 484, 484, 490, 521, 532], "ζ = 1/3*": [36, 36, 41, 41, 45, 45, 64, 74, 74, 80, 80, 82, 86, 87, 87, 90, 99, 99, 104, 104, 105, 108, 108, "…", 456, 475, 484, 484, 486, 527, 527], "ζ = 1/2": [31, 36, 38, 39, 52, 55, 56, 66, 76, 76, 78, 87, 89, 93, 94, 95, "…", 484, 485, 486, 525, 530]}, "(0, 0, ζ)": {"ζ = 0": [0, 0, 0, 57, 63, 63, 72, 72, 72, 72, 74, 74, 75, 89, 90, 99, 106, 106, 107, 107, 108, 108, 110, 110, "…", 463, 477, 477, 484, 484, 490, 532], "ζ = 1/4": [58, 58, 77, 77, 77, 82, 82, 88, 90, 92, 92, 96, 102, 102, 102, 108, 108, 119, 120, 120, 121, 123, 123, "…", 447, 480, 483, 483, 489, 489, 497], "ζ = 1/2": [95, 95, 95, 95, 100, 100, 104, 104, 104, 104, 107, 107, 113, 113, 113, 113, 116, 116, 116, 116, 117, 117, 125, 125, 125, 125, 127, 127, 140, 140, 152, 152, 152, 152, 152, 152, 157, 157, 157, 157, 159, 159, 176, 176, 176, 176, "…", 395, 395, 426, 426, 431, 431, 431, 431, 490, 490, 497, 497, 497, 497]}}, "density_of_states": {"bin_width_cm-1": 40, "percent_of_modes": [1, 4, 16, 19, 10, 10, 7, 6, 8, 6, 6, 2, 5, 0]}, "mean_frequency_cm-1": 233, "mean_frequency_by_element_cm-1": {"Sm": 136, "O": 416, "Se": 142, "F": 284}, "debye_temperature_of_the_mean_frequency_K": 448, "widest_gap_cm-1": 10, "branch_groups": [{"branches": 90, "range_cm-1": [0, 380], "kinetic_energy_percent": {"Sm": 39, "F": 37, "Se": 20}}, {"branches": 18, "range_cm-1": [390, 532], "kinetic_energy_percent": {"O": 83, "F": 14}}], "zero_point_energy_meV_per_atom": 43.4, "vibrational_free_energy_meV_per_atom": {"50 K": 43, "100 K": 40, "200 K": 26, "298 K": 2, "600 K": -111, "1000 K": -320}, "vibrational_entropy_J_per_K_mol_atoms": {"50 K": 2.2, "100 K": 8.0, "200 K": 19.1, "298 K": 27.4, "600 K": 43.7, "1000 K": 56.2}, "isochoric_heat_capacity_J_per_K_mol_atoms": {"50 K": 5.0, "100 K": 12.2, "200 K": 19.4, "298 K": 22.0, "600 K": 24.1, "1000 K": 24.6}, "isochoric_specific_heat_at_298_K_J_per_g_K": 0.305, "mean_on_site_force_constant_N_per_m": {"Sm": 197, "O": 169, "Se": 103, "F": 97}, "rms_displacement_along_one_axis_at_298_K_Å": {"Sm": 0.069, "O": 0.076, "Se": 0.08, "F": 0.089}, "rms_displacement_along_one_axis_at_0_K_Å": {"Sm": 0.031, "O": 0.053, "Se": 0.04, "F": 0.059}, "rms_displacement_by_axis_at_298_K_Å": {"Sm": {"c": 0.065, "perpendicular to c": 0.071}, "O": {"c": 0.075, "perpendicular to c": 0.076}, "Se": {"c": 0.078, "perpendicular to c": 0.081}, "F": {"c": 0.087, "perpendicular to c": 0.091}}}, "ground_state": {"method": "r²SCAN", "program": "our DFT code", "energy_above_hull_meV_per_atom": 0, "magnetic_order_without_4f_moments": "none"}, "notes_on_the_results": {"notes": ["The optical frequencies at Γ are without the shift of the longitudinal modes, which takes none above the highest.", "The zone's boundary is listed only where a wave doubles the cell. The softest mode there has 72% of its kinetic energy on Sm and 17% on Se, and moves the atoms mostly perpendicular to c."]}, "run_times": {"this_property": ["Our DFT code, r²SCAN single point (36 atoms, 32 k-points): 63 s on 4 vCPUs (Intel Xeon).", "Our DFT code, r²SCAN single point, 133 runs: from 18 s (36 atoms, 32 k-points) to 6.7 min (144 atoms, 8 k-points) on 16 vCPUs, summing to 4.5 h.", "Our DFT code, r²SCAN DFPT permittivity and Born charges with their ground state (36 atoms, 24 k-points, 160-point k-mesh for the field's response in a reduced basis): 7.5 min on 16 vCPUs (AMD EPYC).", "phonopy, phonon spectrum and thermal properties from given force constants (36 atoms): 9 s on 4 vCPUs (AMD EPYC).", "phonopy, phonon density of states from given force constants (36 atoms): 5 s on 4 vCPUs (AMD EPYC).", "phonopy, phonon dispersion from given force constants (36 atoms): 2 s on 4 vCPUs (AMD EPYC).", "Together these used 74 vCPU-hours."]}}